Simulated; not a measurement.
{"fragment": "Si2H6", "formula": "Si2H6", "covered_by": "Pt*, 28 in the cell, or 17.7 a nm²", "face": "PtSi(011)", "about": "Part of a network of reactions for the thermal atomic layer deposition of PtSi on itself. The slab was cut from the crystal at rev-vdW-DF2's lattice (a = 5.657, b = 3.626, c = 5.967 Å), and is 8.2 Å thick, with its lowest 50% of atoms held and Si outermost. In rev-vdW-DF2 it had the lowest surface energy of 37 endings of 9 low-index faces that aren't polar, each in its smallest cell, at chemical potentials midway between those of the film's equilibria with its two neighbouring solids. In rev-vdW-DF2's tests of this slab with Cl, CO and an adatom, a finer k-mesh than the energies' moved an energy of adsorption by up to 0.02 eV (1.4%), and more held layers by 0.11 eV (9.7%), where the percentages are of those energies' mean size.", "method": "Plane-wave PAW DFT in our DFT code. rev-vdW-DF2 made the structures and vibrations, from starts that learned potentials proposed, and r²SCAN+rVV10, optB88-vdW and RPBE are single points on those structures. optB88-vdW is close kin to rev-vdW-DF2, so their agreement shows little. RPBE has no dispersion, so it binds large fragments too weakly, to the slab and to each other. A star marks what is adsorbed. Energies are electronic, with no zero-point energy unless they say so. PET-MAD ran with D3 dispersion. The slab is Pt48Si48, with its lowest 48 atoms held, in a cell of 1.58 nm² by 27.5 Å, with a dipole correction. Its k-mesh is 2×2 shifted for structures and 2×2 shifted for energies, which are extrapolated from a Gaussian smearing of 0.2 eV. Each energy had a search for lower electronic states. rev-vdW-DF2's also tested for a magnet, and the other methods have spin only where it found one. In a bond or a structure the slab's atoms are marked (s) and the layer's (l), and z is from the slab's highest atom under the layer alone. Atoms count as bonded within 1.22 times the sum of their covalent radii plus 0.1 Å, and hollows of different stacking aren't told apart. The layer serves as the surface. Its atoms stay near their places in the lowest arrangement found in which all touch the slab, and none of the slab's moves by over about 1.8 Å. Each energy is taken against that layer alone. Whatever the equation names is added to the whole layer. Whether such a layer would form, or last at a process's temperature, isn't tested here.", "the_layer_alone_in_rev-vdW-DF2": {"copies_by_their_bonds": {"Pt to 1 Si": 14, "Pt to 1 Pt and 2 Si": 4, "Pt to 2 Pt and 1 Si": 4, "Pt to 1 Pt and 1 Si": 4, "Pt to 3 Pt and 2 Si": 2}, "contacts_of_bonding_length_between_copies": {"Pt–Pt": 84}, "it_rebuilds_the_face": "It moves atoms of the slab by up to about 1.1 Å."}, "known_errors": ["Against 9 binding energies of H, O and small molecules on Ru, Rh and Ir, derived from measurements, the mean absolute error was 0.33 eV (29% of the mean size) in rev-vdW-DF2, 0.49 (43%) in r²SCAN+rVV10, 0.33 (29%) in optB88-vdW and 0.29 (25%) in RPBE. In rev-vdW-DF2, all of them were too strong. RPBE's error is mostly that of NH₃ and two alkanes, which it binds too weakly or not at all. In rev-vdW-DF2, 7 differences between them of over 0.2 eV (0.61 on average) were 25% off, and 100% had the right sign. So rev-vdW-DF2 missed our pass mark (0.2 eV and 25%, with differences under 50% off and 85% right in sign). Trends between faces are barely tested. No measured case had a halogen, a precursor or a large ligand, or was on Mo or a compound.", "That check is of clean faces. Among spectators only two values were checked, water's binding among O on Ru and CO's barrier to burning among O on Rh (with 0.44 of a layer, against the measured 0.5), and the mean absolute error was 0.18 eV (20% of the mean size) in rev-vdW-DF2, 0.33 (37%) in r²SCAN+rVV10, 0.18 (21%) in optB88-vdW and 0.27 (30%) in RPBE. These are too few for a pass.", "A lower arrangement may exist. A fragment that is no step's reactant has seldom had such a start.", "Of 161 random states and tops on covered faces, a search twice as long from another seed found one lower by over 0.1 eV for 29 (18%), by 1.12 eV at most, and only a higher one for 25. It found one for 1 of the 2 that had none.", "In 14 random cases with no spin in the narrower cells, VASP's r²SCAN+rVV10 gave the saddles' heights over their two ends within 0.008 eV of this program's on average (1.0% of their mean size), and 0.04 eV at worst."], "search": "The learned potential PET-MAD relaxed 40 starts, and then 16 changes to the lowest. The starts brought the free molecule down onto the layer, so a lower form may lie behind a barrier. Another learned potential relaxed the lowest again, with more starts. DFT relaxed 1 of the proposed structures.", "outcome": "No minimum was found in which it and the layer both stay whole. In rev-vdW-DF2 the lowest of the starts that broke gave SiH2SiH2* + 2 H*.", "run_times": ["a search for a fragment's layers with the learned potential PET-MAD (128 atoms): 9,086 s on 16 vCPUs (AMD EPYC).", "anneals by molecular dynamics, and relaxations with a learned potential, and not DFT (124 atoms): 121 s on one shared H100.", "relaxations with a learned potential, and not DFT, 2 runs (124 to 132 atoms): 1 to 22 s each on one shared H100.", "rev-vdW-DF2 relaxation of a slab in our DFT code, 5 runs (124 to 132 atoms): 258 to 2,008 s each on 16 vCPUs (AMD EPYC, Intel Xeon).", "rev-vdW-DF2 single point on a slab in our DFT code, with a search for lower electronic states, 3 runs (124 atoms): 82 to 1,051 s each on 16 vCPUs (AMD EPYC, Intel Xeon).", "a search for a fragment's poses with the learned potential PET-MAD (132 atoms): 1,121 s on 16 vCPUs (Intel Xeon).", "r²SCAN+rVV10 single point on a slab in our DFT code, with a search for lower electronic states (124 atoms): 641 s on 16 vCPUs (Intel Xeon).", "optB88-vdW single point on a slab in our DFT code, with a search for lower electronic states (124 atoms): 150 s on 16 vCPUs (Intel Xeon).", "RPBE single point on a slab in our DFT code, with a search for lower electronic states (124 atoms): 66 s on 16 vCPUs (Intel Xeon)."]}